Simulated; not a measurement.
{"formula": "Fe4Al", "space_group": "I4/m", "property": "relaxed structure and formation energy", "method": {"name": "r²SCAN", "program": "dft", "known_error": "On magnetic metals in our tests, it missed measured formation enthalpies by 0.08 eV per atom and volumes by 2% on average. Its competing phases and elements may have used one too. Put on one zero, their energies agreed within 0.13 meV per atom in nine of ten, but about one magnetic run in fifty ended in another state."}, "notes": ["A learned potential took the relaxation's first steps, and DFT finished it. No distortion of lower symmetry was looked for, except any that an order of spins or orbitals brings, so the crystal may be unstable against one.", "The hull is built from a list of measured and predicted phases of these elements, in the same method. Most of those were relaxed by a learned potential and then loosely by DFT, which in a few left the potential's cell as it was.", "In our tests the cohesive energies of 22 transition metals missed by 0.4 eV per atom on average, and a compound carries its elements' errors in proportion.", "The states at the Fermi level are averaged over about 0.1 eV.", "The formation energy is relative to ferromagnetic bcc Fe and fcc Al.", "r²SCAN puts the magnetic metals Cr, Fe and Co too low in energy beside many of their compounds, so one that has been made can seem unstable, most of all where that element is among its competing phases. In our tests, the formation energies of CoSb, Co₂P, Zr₂Co, HfCo₂, FeGe, FeSi and Cr₃Si lay about 0.1 to 0.2 eV per atom above measured ones, but those of Pt's alloys with Cr or Fe (CrPt₃, FePt, FePt₃ and Fe₃Pt) lay about as far below.", "r²SCAN can give a metal moments that are too large, or that the real one lacks, and can choose the wrong order."], "caution": "Some of these results are doubtful; see the notes after them.", "structure": {"cell": {"a": 5.556, "c": 3.943}, "sites": [["Fe", "8h", 0.2021, 0.4046, 0], ["Al", "2a", 0, 0, 0]], "relaxed_in": "r²SCAN", "before_relaxation": {"source": "a calculated one from the Alexandria database", "space_group": "I4/m", "cell": {"a": 5.564, "c": 3.879}, "sites": [["Fe", "8h", 0.2012, 0.4081, 0], ["Al", "2a", 0, 0, 0]]}}, "values": {"formation_energy_eV_per_atom": -0.09, "energy_above_hull_meV_per_atom": 68, "cohesive_energy_eV_per_atom": 4.54, "band_gap_eV": 0.0, "states_at_fermi_level_per_eV_per_atom": 0.64, "unenhanced_sommerfeld_coefficient_mJ_per_K2_per_mol_of_atoms": 1.5, "density_g_per_cm3": 6.83, "volume_Å3_per_atom": 12.17, "magnetic_order": "ferromagnetic", "kind_of_order_is_decided_in_this_method": true, "net_moment_μB_per_formula_unit": 10.17, "dimensions_of_bonding": 3, "is_polar": false, "nearest_neighbours_Å": {"Fe–Fe": 2.46, "Fe–Al": 2.51}, "neighbours": {"Fe": "9 Fe at 2.46 to 2.67 Å and 3 Al (1 at 2.51 and 2 at 2.63 Å) [cuboctahedron]", "Al": "12 Fe (4 at 2.51 and 8 at 2.63 Å) [cuboctahedron]"}, "shortest_distances_of_other_pairs_Å": {"Al–Al": 3.94}, "lowest_mixture_of_other_formulas": [{"formula": "Fe5Al", "space_group": "C2/m", "share_of_atoms": 0.6, "formation_energy_eV_per_atom": -0.138, "structure_is_by_analogy": true}, {"formula": "Fe3Al", "space_group": "R-3m", "share_of_atoms": 0.4, "formation_energy_eV_per_atom": -0.188, "structure_is_from": "our own calculations"}], "energy_above_that_mixture_meV_per_atom": 68}, "notes_on_the_results": {"notes": ["In a separate calculation of its elastic constants at 0 K, a strain lowered the structure's energy, so it came out mechanically unstable. These values are for it undistorted.", "Learned potentials relaxed some other structures of this formula and put them higher, and DFT didn't calculate them, so one may still be lower. The nearest is in space group Fmmm, and is estimated to lie about 50 meV per atom higher.", "The relaxed crystal is itself among the listed phases, one from Alexandria."]}, "run_times": {"relaxation_and_ground_state": ["The learned potential PET-OMat, first guess at the structure, which DFT may not use (5 atoms): 10 s on 4 vCPUs (AMD EPYC).", "r²SCAN single point, 16 runs: from 3 s (5 atoms, 500 k-points, light settings) to 35 s (10 atoms, 720 k-points, spin-polarised) on 4 vCPUs, summing to 3.2 min.", "r²SCAN single point, 2 runs (spin-polarised): 12 s (10 atoms, 768 k-points) and 15 s (20 atoms, 392 k-points) on 16 vCPUs (AMD EPYC).", "r²SCAN relaxation, 4 runs (spin-polarised): from 15 s (5 atoms, 640 k-points, 6 steps) to 35 s (10 atoms, 324 k-points, 5 steps) on 4 vCPUs, summing to 1.7 min.", "r²SCAN relaxation, 2 runs (10 atoms, spin-polarised): 14 s (300 k-points, 10 steps) and 14 s (384 k-points, 5 steps) on 16 vCPUs (AMD EPYC).", "r²SCAN relaxation, 4 runs (spin-polarised): from 3 s (20 atoms, 150 k-points, 4 steps) to 5 s (10 atoms, 320 k-points, 9 steps) on one H100 GPU, summing to 16 s.", "r²SCAN single point with band energies (5 atoms, 2,048 k-points, bands at 537 k-points, spin-polarised): 11 s on 16 vCPUs (AMD EPYC).", "Together these used 38 vCPU-minutes and 16 s of an H100."]}}